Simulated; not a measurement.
{"formula": "TlScSe2", "space_group": "R-3m", "property": "effective masses", "method": {"name": "r²SCAN+rVV10 without spin–orbit coupling or phonons, as the bare bands' conductivity masses, averaged over each edge's carriers at 300 K", "program": "The DFT code and BoltzTraP2 26.3.1", "known_error": "In our tests against HSE06 with spin–orbit coupling, r²SCAN's mean masses were 8% off for the electrons of 12 semiconductors and 13% off for the holes of nine, which were mostly too light."}, "notes": ["A carrier's mass is the harmonic mean over directions.", "The distance to the next band is the least at one k-point, among the states within 0.1 eV of the edge.", "Spin–orbit coupling on its heavy atoms can change the masses markedly.", "Coordinates of k are in the reciprocal axes of the conventional cell.", "The remaining notes are on the crystal's structure and ground state.", "Without spin–orbit coupling, a narrow gap in r²SCAN+rVV10 of a compound of Sb, Te, Hg or Tl can be too wide as well as too narrow.", "With spin–orbit coupling a gap in r²SCAN+rVV10 is usually too narrow, so it needn't be nearer the real one than the gap without."], "caution": "Some of these results are doubtful; see the notes after them.", "structure": {"cell": {"a": 3.931, "c": 22.995}, "sites": [["Tl", "3a", 0, 0, 0], ["Sc", "3b", 0, 0, 0.5], ["Se", "6c", 0, 0, 0.232]], "relaxed_in": "r²SCAN+rVV10", "starting_structure": "a calculated one from the Materials Project"}, "values": {"electron_mass_mₑ": 1.1, "electron_masses_by_direction_mₑ": {"in the ab plane": 0.78, "along c": 7.1}, "electron_density_of_states_mass_mₑ": 3.5, "effective_density_of_conduction_states_at_300_K_per_cm3": 1.6e+20, "conduction_bottom_at": "zone-boundary point k = (0.5, 0, 0.5)", "distance_to_the_next_conduction_band_eV": 0.04, "hole_mass_mₑ": 0.26, "hole_masses_by_direction_mₑ": {"in the ab plane": 0.52, "along c": 0.13}, "hole_density_of_states_mass_mₑ": 0.32, "effective_density_of_valence_states_at_300_K_per_cm3": 4.6e+18, "valence_top_at": "zone-boundary point k = (0, 0, 1.5)", "distance_to_the_next_valence_band_eV": 0.95}, "ground_state": {"method": "r²SCAN+rVV10", "program": "dft", "energy_above_hull_meV_per_atom": 0, "magnetic_order": "none"}, "notes_on_the_results": {"notes": ["HSE06 puts the conduction bottom at zone-boundary point k = (0, 0.5, 1), so the electrons' masses may differ from these."]}, "run_times": {"this_property": ["r²SCAN+rVV10 single point with band energies, 6 runs (4 atoms, 256 k-points): from 7 s (bands at 66 k-points) to 11 s (bands at 320 k-points) on 4 vCPUs (AMD EPYC), summing to 49 s.", "BoltzTraP2, band interpolation and Boltzmann transport (4 atoms, 3 bands, 669 irreducible k-points): 45 s on 4 vCPUs (AMD EPYC).", "Together these used 6.3 vCPU-minutes."]}}